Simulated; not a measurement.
{"formula": "La6MgZn5", "space_group": "Immm", "property": "optical response and colour of a metal", "method": {"name": "r²SCAN", "program": "dft", "known_error": "In our tests on 21 metals, its reflectance near 633 nm missed the measured one by 4 percentage points in the median, but by 19 to 28 in copper, TiN and AuAl₂, and in an earlier test by 38 in VN."}, "notes": ["The spectrum is that of independent particles, without local fields or spin–orbit coupling. The free electrons' damping isn't calculated, but taken as 0.1 eV. The transitions between bands are smeared by 0.1 eV, and their lifetimes, which would smooth peaks and dips, are left out.", "A reflectance is a flat surface's at normal incidence, and the colour is that of its mirror reflection in daylight. They and ε are means over polarisations. The film is free-standing and has that mean ε, and the sunlight is AM1.5G. The sphere is far smaller than the wavelength, and a value for a range is a mean over photon energy. The dip is the lowest clear local minimum from 390 to 750 nm, and its place is only rough.", "r²SCAN misplaces the f levels of La, so the transitions from or to them are unreliable.", "The lowest plasmon is taken as the first energy at which ε₁ rises through zero with an ε₂ under 2, or under 5 if that zero is sharp. The strongest peak of energy loss can lie far higher. Over 8 eV ε₁ often grazes zero, so the plasmon can be many eV wide, and another zero could have counted. Its energy hasn't been tested against measurement."], "values": {"unscreened_plasma_energy_of_free_electrons_eV": 3.42, "least_unscreened_plasma_energy_over_polarisations_eV": 3.18, "polarisation_of_plasmon_and_onset": "along a", "lowest_plasmon_eV": 11.54, "interband_onset_eV": null, "reflectance_percent": {"450 nm": 62, "550 nm": 63, "633 nm": 59, "650 nm": 58}, "permittivity_at_633_nm": {"ε1": -4.1, "ε2": 22}, "dip_in_reflectance": {"wavelength_nm": 650, "reflectance_percent": 58}, "interband_ε2": {"0.5 eV": 44, "0.75 eV": 27, "1 eV": 32, "1.25 eV": 34, "1.5 eV": 30, "2 eV": 22, "3 eV": 8.3, "5 eV": 6.0}, "plasmonic_quality_−ε1/ε2_at_633_nm": 0.19, "colour_CIELAB": {"L*": 83, "a*": -4, "b*": 0, "C*": 4}, "sunlight_absorbed_by_an_opaque_piece_percent": 37, "daylight_through_a_10_nm_film_percent": 21, "width_of_hyperbolic_range_eV": 0.0, "absorption_of_a_small_sphere_in_water_um2_per_um3": {"400 to 700 nm": 19, "700 to 1350 nm": 4.8}, "mean_interband_ε2_from_800_to_2500_nm": 32}, "structure": {"cell": {"a": 5.347, "b": 7.574, "c": 16.071}, "sites": [["La", "4g", 0, 0.2665, 0], ["La", "8l", 0, 0.2425, 0.3277], ["Mg", "2b", 0, 0.5, 0.5], ["Zn", "2c", 0.5, 0.5, 0], ["Zn", "4i", 0, 0, 0.1542], ["Zn", "4j", 0.5, 0, 0.3335]], "relaxed_in": "r²SCAN", "starting_structure": "a calculated one from the Alexandria database"}, "ground_state": {"method": "r²SCAN", "program": "dft", "energy_above_hull_meV_per_atom": 7, "magnetic_order": "none"}, "notes_on_the_results": {"notes": ["The free electrons' plasma energy is 3.42 eV (3.7 along a, 3.4 along b and 3.2 along c). The plasmon is given for light polarised along a, where the crystal conducts best. That polarisation's ε₁ first rises through zero at 0.91 eV, but with an ε₂ of 29 that is too damped to count as a plasmon. The lowest zero that is sharp, or has little loss, is the plasmon at 11.54 eV.", "Up to 8 eV, the mean ε₂ of the transitions between bands has a local peak of 6.4 at 5.2 eV. For light polarised along a, the ε₂ of the transitions between bands is already over 1 at 0.3 eV, the lowest energy that is looked at, so no onset is given. A clear window, in which it stays under 1 just above the plasmon, is looked for only where the plasmon lies under 5 eV.", "Between 0.5 and 5 eV, a small sphere of it in water absorbs with its most prominent peak at 4.72 eV, where its cross-section for each volume is 98 μm² per μm³ and ε is −1.9 + 4.5i. The sphere's plasmon needs ε₁ near −3.5 and a small ε₂.", "From 1.12 eV to 1.25 eV, ε₁ is negative for one polarisation and positive for another, and that is the widest of several such stretches. But to count as hyperbolic it has to be larger in size than ε₂ in both, and no such range is 0.05 eV wide. Within that stretch it comes nearest at 1.19 eV, where ε is 1.5 + 34i along a, 1.3 + 34i along b and −1.4 + 36i along c."]}, "run_times": {"this_property": ["r²SCAN single point with independent-particle optics (12 atoms, 192 k-points, 96-point k-mesh for the optics, 231 bands, k·p interpolation between the k-points): 3.9 min on 4 vCPUs (AMD EPYC)."]}}